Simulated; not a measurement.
{"material": "amorphous Hf₀.₇Ta₀.₃O₂.₁₅ on Si₃Ge", "family": "amorphous insulators on silicon, germanium and other cubic channels", "design": {"channel": "Si3Ge", "host": "Hf", "guest": "Ta", "share": 0.3, "nitrogen": 0}, "what": "one periodic stack of amorphous Hf₀.₇Ta₀.₃O₂.₁₅ and Si₃Ge(001), with two interfaces", "formula": "Hf24Ta10Ge24O89Si64", "method": "A stack is periodic, with two abrupt interfaces on Si₃Ge(001), and has no native oxide, interlayer, hydrogen or fixed charge. The insulator has just enough extra anions to take the electrons of the faces' cut bonds. The channel is an unstrained, ordered cell of eight atoms, and not a random alloy. The insulator was melted and quenched between the faces by the learned potential PET-MAD, with every mass set to 25 u, under restraints that keep the channel whole, its back bonds free of anions, the anions apart and the film unpolarised. Then r²SCAN relaxed it for up to about eight steps at one k-point, with the channel's inner planes held, and lined up the two sides by the potentials at their atoms. The insulator's edges are medians over 6 cells of the glass alone, which PET-MAD quenched and r²SCAN relaxed. They are from PBE0 with 1/ε∞ of exact exchange, in one snapshot of PET-MAD's zero-point and 300 K vibrations. The channel's edges are HSE06's at r²SCAN's lattice, with the valence edge raised as spin–orbit coupling raises r²SCAN's. The code is our DFT code, but for the channel's lattice and spin–orbit shift and the glass's ε∞, which are VASP's.", "check_against_measurements": {"summary": "This method failed its check, against internal photoemission from one group on 12 channels and photoemission from seven groups on silicon. Between channels, a change in the insulator's conduction edge over the channel's valence edge was 0.68 eV off (root mean square), where 0.5 was allowed and predicting no change gives 0.70. A change of insulator was 0.69 eV off for electrons, against 0.64, and 0.87 for holes, against 0.92. Without silica, both were about twice as far off as predicting no change. Against internal photoemission, the conduction edges of insulators other than silica lay 0.5 eV too low on silicon, on average, and 0.5 eV too high on germanium. Barriers for holes were 0.7 eV too high on average, and Al₂O₃'s and HfO₂'s on silicon 0.9 to 2.3 eV too high. Nine of the alloy channels weren't compared, SiGe among them. The channel's gap, which the barrier for electrons subtracts, is unchecked, as are the density, the permittivity and the bonds.", "properties": {}}, "caveats": ["The potential feels no long-range field, and it sets where the ions near the interface end up, and so the interface's dipole. Melting eight pairs again in r²SCAN moved their mean barriers by up to 0.7 eV, and the standard errors leave that out.", "A stack has a gap if r²SCAN gives it over 0.3 eV at its one k-point. The others are averaged in, and the mean is unsound if they are the majority.", "By our own rule, a cell is partly crystallised if its cations' strongest Bragg peak is over half a perfect crystal's. Glassy ones have 0.15 to 0.4 of it, and some lie between.", "The hybrid's gaps of these glasses can miss those of real films by about 2 eV either way. Silica's is 9.9 eV against a measured 8.9 (Afanas'ev and Stesmans, 2000)."], "against_photoemission": "This very pair wasn't compared. In the check's HfO₂ on Si, the insulator's conduction edge over the channel's valence edge is 0.65 eV below the median of 3 series of measurements (whose values span 0.1 eV), and the barrier for holes is 1.12 eV above the median of 6 series of measurements (whose values span 0.6 eV). In the check's Hf₀.₇Si₀.₃O₂ on Si, the insulator's conduction edge over the channel's valence edge is 0.37 eV below the median of 2 series of measurements (whose values span 0.5 eV), and the barrier for holes is 1.20 eV above the median of 2 series of measurements (whose values span 0.6 eV). In the check's Hf₀.₉Si₀.₁O₂ on Si, the insulator's conduction edge over the channel's valence edge is 0.25 eV below one group's measured value, and the barrier for holes is 0.63 eV above one group's measured value. This design may miss by another amount.", "this_stack": {"electron_barrier_ev": 1.157, "hole_barrier_ev": 3.683, "r2scan_gap_at_one_k_point_ev": 1.021}, "mean_of_all_stacks": {"electron_barrier_ev": 1.363, "hole_barrier_ev": 3.481, "percent_with_a_gap": 90.0}, "partly_crystallised": false, "strongest_bragg_peak_of_the_cations": 0.349, "mean_atom_of_the_channel_faces": {"bonds_to_insulator_anions": 2.0, "bonds_to_insulator_cations": 0.0, "bonds_along_the_face": 0.0, "share_with_under_four_bonds": 0.0}, "largest_force_left_ev_angstrom": 0.055, "quench_ps": 13.8, "structure_from_learned_potential": {"lattice_angstrom": [[10.99, 0.0, 0.0], [0.0, 10.99, 0.0], [0.0, 0.0, 30.325]], "sites_fractional": [["Si", 0.0242, 0.0219, 0.4589], ["Si", 0.234, 0.222, 0.458], ["Si", 0.9794, 0.4855, 0.4603], ["Si", 0.2837, 0.7816, 0.4535], ["Si", 0.4867, 0.9832, 0.4556], ["Si", 0.7799, 0.2792, 0.4546], ["Si", 0.525, 0.5334, 0.4524], ["Si", 0.7355, 0.7272, 0.4567], ["Ge", 0.1262, 0.3747, 0.4147], ["Si", 0.3793, 0.1262, 0.4106], ["Ge", 0.126, 0.8777, 0.4113], ["Si", 0.3845, 0.6378, 0.4075], ["Ge", 0.6281, 0.3789, 0.4103], ["Si", 0.8855, 0.1317, 0.4114], ["Ge", 0.6289, 0.8724, 0.411], ["Si", 0.8789, 0.6249, 0.411], ["Si", 0.0044, 0.2535, 0.3638], ["Ge", 0.2523, 0.0028, 0.3632], ["Si", 0.0012, 0.7505, 0.3648], ["Ge", 0.2523, 0.5029, 0.3656], ["Si", 0.5014, 0.2517, 0.3645], ["Ge", 0.7551, 0.0046, 0.3654], ["Si", 0.5053, 0.7556, 0.3614], ["Ge", 0.754, 0.5031, 0.3627], ["Si", 0.1236, 0.1264, 0.3171], ["Si", 0.3764, 0.3736, 0.3171], ["Si", 0.1236, 0.6264, 0.3171], ["Si", 0.3764, 0.8736, 0.3171], ["Si", 0.6236, 0.1264, 0.3171], ["Si", 0.8764, 0.3736, 0.3171], ["Si", 0.6236, 0.6264, 0.3171], ["Si", 0.8764, 0.8736, 0.3171], ["Si", 0.9986, 0.0014, 0.2728], ["Si", 0.2514, 0.2486, 0.2728], ["Si", 0.9986, 0.5014, 0.2728], ["Si", 0.2514, 0.7486, 0.2728], ["Si", 0.4986, 0.0014, 0.2728], ["Si", 0.7514, 0.2486, 0.2728], ["Si", 0.4986, 0.5014, 0.2728], ["Si", 0.7514, 0.7486, 0.2728], ["Ge", 0.1236, 0.3736, 0.2275], ["Si", 0.3764, 0.1264, 0.2275], ["Ge", 0.1236, 0.8736, 0.2275], ["Si", 0.3764, 0.6264, 0.2275], ["Ge", 0.6236, 0.3736, 0.2275], ["Si", 0.8764, 0.1264, 0.2275], ["Ge", 0.6236, 0.8736, 0.2275], ["Si", 0.8764, 0.6264, 0.2275], ["Si", 0.9986, 0.2486, 0.1812], ["Ge", 0.2514, 0.0014, 0.1812], ["Si", 0.9986, 0.7486, 0.1812], ["Ge", 0.2514, 0.5014, 0.1812], ["Si", 0.4986, 0.2486, 0.1812], ["Ge", 0.7514, 0.0014, 0.1812], ["Si", 0.4986, 0.7486, 0.1812], ["Ge", 0.7514, 0.5014, 0.1812], ["Si", 0.1236, 0.1264, 0.1359], ["Si", 0.3764, 0.3736, 0.1359], ["Si", 0.1236, 0.6264, 0.1359], ["Si", 0.3764, 0.8736, 0.1359], ["Si", 0.6236, 0.1264, 0.1359], ["Si", 0.8764, 0.3736, 0.1359], ["Si", 0.6236, 0.6264, 0.1359], ["Si", 0.8764, 0.8736, 0.1359], ["Si", 0.9974, 0.0007, 0.0907], ["Si", 0.2502, 0.2489, 0.0911], ["Si", 0.006, 0.4906, 0.0928], ["Si", 0.2483, 0.7482, 0.0926], ["Si", 0.5026, 0.9956, 0.0917], ["Si", 0.751, 0.2463, 0.0913], ["Si", 0.497, 0.4997, 0.0897], ["Si", 0.7508, 0.746, 0.0919], ["Ge", 0.1147, 0.3559, 0.0431], ["Si", 0.3712, 0.1179, 0.0493], ["Ge", 0.1147, 0.864, 0.0474], ["Si", 0.3641, 0.6224, 0.0461], ["Ge", 0.615, 0.3604, 0.0456], ["Si", 0.8734, 0.122, 0.0447], ["Ge", 0.621, 0.8611, 0.0449], ["Si", 0.8764, 0.6129, 0.0523], ["Si", 0.9674, 0.2564, 0.9943], ["Ge", 0.2512, 0.9853, 0.003], ["Si", 0.0055, 0.7165, 0.0058], ["Ge", 0.2176, 0.5091, 0.9986], ["Si", 0.5146, 0.2044, 0.003], ["Ge", 0.7401, 0.9991, 0.9981], ["Si", 0.4588, 0.7711, 0.0034], ["Ge", 0.7674, 0.4747, 0.0053], ["O", 0.3807, 0.8857, 0.4707], ["Ta", 0.0686, 0.8039, 0.6355], ["O", 0.9561, 0.4725, 0.7558], ["O", 0.8467, 0.7667, 0.7404], ["O", 0.0324, 0.9459, 0.7981], ["O", 0.2821, 0.1673, 0.795], ["O", 0.0175, 0.9081, 0.6918], ["O", 0.8759, 0.3828, 0.4737], ["O", 0.914, 0.2989, 0.6983], ["O", 0.5198, 0.128, 0.5812], ["O", 0.7894, 0.1091, 0.6591], ["O", 0.469, 0.1987, 0.8572], ["O", 0.9622, 0.6883, 0.6621], ["Hf", 0.6034, 0.511, 0.8081], ["O", 0.5508, 0.6489, 0.8494], ["Ta", 1.0, 0.8318, 0.751], ["O", 0.9309, 0.1294, 0.8614], ["O", 0.5502, 0.0363, 0.5001], ["Hf", 0.395, 0.4531, 0.7358], ["O", 0.8834, 0.4454, 0.6214], ["O", 0.0996, 0.6227, 0.9806], ["O", 0.2728, 0.536, 0.5632], ["O", 0.4884, 0.4597, 0.9088], ["O", 0.3683, 0.8786, 0.9888], ["Hf", 0.591, 0.6069, 0.9186], ["Ta", 0.6219, 0.8153, 0.841], ["Hf", 0.4015, 0.0245, 0.6109], ["O", 0.1548, 0.6407, 0.6194], ["O", 0.0192, 0.9083, 0.8892], ["O", 0.7607, 0.5781, 0.6945], ["O", 0.7276, 0.1614, 0.8161], ["Hf", 0.6678, 0.7153, 0.7277], ["Hf", 0.5597, 0.4396, 0.6309], ["O", 0.6398, 0.3668, 0.8501], ["O", 0.4337, 0.5963, 0.6237], ["Hf", 0.0765, 0.3513, 0.7259], ["O", 0.9981, 0.2212, 0.6172], ["O", 0.7869, 0.9626, 0.9439], ["Ta", 0.8359, 0.2591, 0.6328], ["O", 0.4302, 0.059, 0.6721], ["Hf", 0.8357, 0.9479, 0.6778], ["O", 0.1974, 0.7165, 0.8876], ["Ta", 0.6555, 0.1142, 0.5433], ["O", 0.0723, 0.8052, 0.5703], ["Hf", 0.1692, 0.2315, 0.634], ["O", 0.955, 0.6388, 0.8855], ["O", 0.4671, 0.8615, 0.5973], ["O", 0.1935, 0.1987, 0.7003], ["Hf", 0.0919, 0.0887, 0.9027], ["O", 0.1265, 0.4712, 0.8442], ["Ta", 0.14, 0.8285, 0.8452], ["O", 0.7029, 0.8151, 0.6681], ["Hf", 0.9365, 0.5541, 0.8199], ["O", 0.4904, 0.7631, 0.696], ["O", 0.4483, 0.4109, 0.8013], ["Hf", 0.3697, 0.3929, 0.5412], ["O", 0.6143, 0.8101, 0.7803], ["O", 0.4974, 0.9187, 0.8533], ["O", 0.6166, 0.1044, 0.9923], ["O", 0.9733, 0.9678, 0.505], ["Hf", 0.3565, 0.1248, 0.7259], ["O", 0.5211, 0.3718, 0.5753], ["O", 0.6776, 0.363, 0.7668], ["O", 0.0316, 0.5455, 0.5062], ["Ta", 0.5313, 0.296, 0.9025], ["Hf", 0.551, 0.2392, 0.7961], ["O", 0.455, 0.249, 0.9568], ["Hf", 0.8013, 0.2633, 0.867], ["O", 0.9261, 0.9086, 0.6187], ["O", 0.1397, 0.747, 0.7343], ["O", 0.2288, 0.405, 0.7617], ["O", 0.8642, 0.6907, 0.5796], ["O", 0.2908, 0.2681, 0.5047], ["Hf", 0.3568, 0.9885, 0.814], ["O", 0.6894, 0.2484, 0.919], ["O", 0.0275, 0.7234, 0.8085], ["Ta", 0.1852, 0.3009, 0.8178], ["O", 0.631, 0.6264, 0.4711], ["Hf", 0.8871, 0.865, 0.5488], ["O", 0.2157, 0.9914, 0.8591], ["O", 0.5456, 0.5724, 0.7469], ["O", 0.8522, 0.9975, 0.7439], ["O", 0.7005, 0.7488, 0.8967], ["O", 0.7471, 0.9818, 0.5601], ["Hf", 0.139, 0.6449, 0.544], ["O", 0.747, 0.2312, 0.5825], ["O", 0.1706, 0.2341, 0.8737], ["O", 0.3016, 0.5949, 0.6975], ["O", 0.1307, 0.121, 0.4717], ["O", 0.2288, 0.4689, 0.9427], ["Hf", 0.7937, 0.4188, 0.7231], ["O", 0.2784, 0.3519, 0.6044], ["Hf", 0.8653, 0.8267, 0.9108], ["O", 0.0013, 0.1937, 0.9484], ["O", 0.4509, 0.4806, 0.494], ["O", 0.9215, 0.775, 0.9687], ["O", 0.4164, 0.41, 0.6701], ["O", 0.2361, 0.0878, 0.6054], ["Ta", 0.8368, 0.6024, 0.6299], ["O", 0.5, 0.7035, 0.9589], ["O", 0.7672, 0.5932, 0.7982], ["O", 0.1476, 0.4174, 0.6685], ["Hf", 0.1195, 0.5626, 0.9013], ["O", 0.3132, 0.9492, 0.746], ["O", 0.0499, 0.2595, 0.787], ["Ta", 0.2715, 0.5172, 0.6367], ["O", 0.7818, 0.9005, 0.8429], ["O", 0.2319, 0.8481, 0.6551], ["Hf", 0.543, 0.7422, 0.6336], ["O", 0.7983, 0.7818, 0.5003], ["O", 0.7159, 0.5381, 0.9556], ["Hf", 0.8609, 0.0337, 0.8085], ["O", 0.8882, 0.4101, 0.8546], ["O", 0.2821, 0.8167, 0.8118], ["O", 0.6596, 0.5976, 0.6184], ["O", 0.6965, 0.3538, 0.6652], ["O", 0.2306, 0.7232, 0.4986], ["O", 0.4567, 0.2749, 0.7364], ["O", 0.4917, 0.0746, 0.7769], ["Hf", 0.3025, 0.7889, 0.7106], ["O", 0.8803, 0.3724, 0.9842], ["O", 0.1937, 0.0358, 0.953], ["O", 0.7193, 0.2127, 0.497]]}, "structure_after_r2scan": {"lattice_angstrom": [[10.99, 0.0, 0.0], [0.0, 10.99, 0.0], [0.0, 0.0, 30.325]], "sites_fractional": [["Si", 0.0252, 0.0264, 0.4558], ["Si", 0.2355, 0.2251, 0.4552], ["Si", 0.9812, 0.4878, 0.4568], ["Si", 0.2844, 0.7838, 0.4513], ["Si", 0.4875, 0.9855, 0.4518], ["Si", 0.7808, 0.2815, 0.4524], ["Si", 0.5261, 0.5356, 0.4504], ["Si", 0.7367, 0.7295, 0.4537], ["Ge", 0.1277, 0.3765, 0.4131], ["Si", 0.3801, 0.129, 0.4091], ["Ge", 0.1252, 0.8781, 0.4104], ["Si", 0.3843, 0.6385, 0.4068], ["Ge", 0.6267, 0.3791, 0.4097], ["Si", 0.8847, 0.1336, 0.4102], ["Ge", 0.6295, 0.874, 0.4092], ["Si", 0.8803, 0.6274, 0.4096], ["Si", 0.0048, 0.2543, 0.3629], ["Ge", 0.253, 0.0037, 0.3624], ["Si", 0.0018, 0.7513, 0.3635], ["Ge", 0.2537, 0.5042, 0.3644], ["Si", 0.502, 0.2524, 0.3632], ["Ge", 0.7561, 0.0059, 0.3639], ["Si", 0.5053, 0.7556, 0.3605], ["Ge", 0.7545, 0.5038, 0.3621], ["Si", 0.1236, 0.1264, 0.3171], ["Si", 0.3764, 0.3736, 0.3171], ["Si", 0.1236, 0.6264, 0.3171], ["Si", 0.3764, 0.8736, 0.3171], ["Si", 0.6236, 0.1264, 0.3171], ["Si", 0.8764, 0.3736, 0.3171], ["Si", 0.6236, 0.6264, 0.3171], ["Si", 0.8764, 0.8736, 0.3171], ["Si", 0.9986, 0.0014, 0.2728], ["Si", 0.2514, 0.2486, 0.2728], ["Si", 0.9986, 0.5014, 0.2728], ["Si", 0.2514, 0.7486, 0.2728], ["Si", 0.4986, 0.0014, 0.2728], ["Si", 0.7514, 0.2486, 0.2728], ["Si", 0.4986, 0.5014, 0.2728], ["Si", 0.7514, 0.7486, 0.2728], ["Ge", 0.1236, 0.3736, 0.2275], ["Si", 0.3764, 0.1264, 0.2275], ["Ge", 0.1236, 0.8736, 0.2275], ["Si", 0.3764, 0.6264, 0.2275], ["Ge", 0.6236, 0.3736, 0.2275], ["Si", 0.8764, 0.1264, 0.2275], ["Ge", 0.6236, 0.8736, 0.2275], ["Si", 0.8764, 0.6264, 0.2275], ["Si", 0.9986, 0.2486, 0.1812], ["Ge", 0.2514, 0.0014, 0.1812], ["Si", 0.9986, 0.7486, 0.1812], ["Ge", 0.2514, 0.5014, 0.1812], ["Si", 0.4986, 0.2486, 0.1812], ["Ge", 0.7514, 0.0014, 0.1812], ["Si", 0.4986, 0.7486, 0.1812], ["Ge", 0.7514, 0.5014, 0.1812], ["Si", 0.1236, 0.1264, 0.1359], ["Si", 0.3764, 0.3736, 0.1359], ["Si", 0.1236, 0.6264, 0.1359], ["Si", 0.3764, 0.8736, 0.1359], ["Si", 0.6236, 0.1264, 0.1359], ["Si", 0.8764, 0.3736, 0.1359], ["Si", 0.6236, 0.6264, 0.1359], ["Si", 0.8764, 0.8736, 0.1359], ["Si", 0.9967, 0.0015, 0.0901], ["Si", 0.2492, 0.2505, 0.0906], ["Si", 0.0041, 0.4929, 0.0921], ["Si", 0.2461, 0.7503, 0.0918], ["Si", 0.5019, 0.9971, 0.0911], ["Si", 0.7485, 0.2499, 0.0911], ["Si", 0.4959, 0.501, 0.0892], ["Si", 0.7497, 0.7476, 0.0912], ["Ge", 0.1165, 0.3618, 0.0415], ["Si", 0.3719, 0.1217, 0.0481], ["Ge", 0.1152, 0.8681, 0.0447], ["Si", 0.3638, 0.626, 0.045], ["Ge", 0.6155, 0.3659, 0.0435], ["Si", 0.873, 0.1279, 0.0448], ["Ge", 0.621, 0.8641, 0.0431], ["Si", 0.8762, 0.6163, 0.0504], ["Si", 0.9681, 0.2614, 0.9946], ["Ge", 0.2569, 0.988, 0.0013], ["Si", 0.0044, 0.7196, 0.0035], ["Ge", 0.2187, 0.5151, 0.9964], ["Si", 0.5127, 0.2112, 0.0015], ["Ge", 0.7353, 0.0125, 0.9991], ["Si", 0.4583, 0.7737, 0.0021], ["Ge", 0.7704, 0.4778, 0.003], ["O", 0.3817, 0.8884, 0.4676], ["Ta", 0.0693, 0.8108, 0.6327], ["O", 0.9691, 0.4839, 0.7533], ["O", 0.8478, 0.7801, 0.7337], ["O", 0.0379, 0.9578, 0.7966], ["O", 0.2796, 0.1741, 0.7921], ["O", 0.0198, 0.917, 0.6877], ["O", 0.8771, 0.3858, 0.4698], ["O", 0.9104, 0.3151, 0.6976], ["O", 0.5085, 0.1332, 0.5746], ["O", 0.79, 0.1145, 0.6603], ["O", 0.4653, 0.2097, 0.8549], ["O", 0.9619, 0.6944, 0.6574], ["Hf", 0.6073, 0.5151, 0.8051], ["O", 0.571, 0.6567, 0.8464], ["Ta", 0.9986, 0.8469, 0.7486], ["O", 0.9324, 0.1422, 0.8602], ["O", 0.556, 0.0407, 0.4951], ["Hf", 0.394, 0.462, 0.7338], ["O", 0.8784, 0.4517, 0.6163], ["O", 0.0965, 0.626, 0.9762], ["O", 0.2734, 0.5413, 0.5601], ["O", 0.4934, 0.4717, 0.9039], ["O", 0.37, 0.8801, 0.9845], ["Hf", 0.5975, 0.6165, 0.9171], ["Ta", 0.6275, 0.8287, 0.84], ["Hf", 0.3947, 0.0329, 0.6076], ["O", 0.1575, 0.6482, 0.6168], ["O", 0.0199, 0.92, 0.888], ["O", 0.7576, 0.5873, 0.6895], ["O", 0.7299, 0.1694, 0.8134], ["Hf", 0.6676, 0.7217, 0.7247], ["Hf", 0.561, 0.451, 0.63], ["O", 0.6378, 0.3696, 0.8462], ["O", 0.4325, 0.6054, 0.6222], ["Hf", 0.0768, 0.3575, 0.7233], ["O", 0.9923, 0.2319, 0.6171], ["O", 0.791, 0.9811, 0.9446], ["Ta", 0.8286, 0.2663, 0.6338], ["O", 0.428, 0.0777, 0.6675], ["Hf", 0.837, 0.9507, 0.6756], ["O", 0.1962, 0.7235, 0.884], ["Ta", 0.6533, 0.119, 0.5407], ["O", 0.0744, 0.8134, 0.5677], ["Hf", 0.1647, 0.2376, 0.6313], ["O", 0.9554, 0.641, 0.8809], ["O", 0.4641, 0.871, 0.5951], ["O", 0.1915, 0.2049, 0.697], ["Hf", 0.0965, 0.0978, 0.903], ["O", 0.1191, 0.4807, 0.8413], ["Ta", 0.1377, 0.8398, 0.8434], ["O", 0.701, 0.823, 0.6646], ["Hf", 0.9455, 0.561, 0.8172], ["O", 0.4901, 0.7709, 0.6934], ["O", 0.4496, 0.4221, 0.7985], ["Hf", 0.37, 0.3967, 0.5395], ["O", 0.6257, 0.8148, 0.7791], ["O", 0.4975, 0.9274, 0.8495], ["O", 0.6097, 0.1095, 0.9865], ["O", 0.9723, 0.9738, 0.5019], ["Hf", 0.3547, 0.1333, 0.7228], ["O", 0.5195, 0.3808, 0.5755], ["O", 0.674, 0.3661, 0.7627], ["O", 0.0357, 0.5484, 0.5024], ["Ta", 0.5274, 0.3056, 0.9011], ["Hf", 0.5498, 0.2467, 0.7937], ["O", 0.4521, 0.262, 0.9555], ["Hf", 0.7982, 0.2718, 0.8654], ["O", 0.9227, 0.9129, 0.6159], ["O", 0.1367, 0.759, 0.7305], ["O", 0.2284, 0.4112, 0.7601], ["O", 0.8715, 0.6921, 0.5742], ["O", 0.2918, 0.2741, 0.5017], ["Hf", 0.3557, 0.9971, 0.8114], ["O", 0.6853, 0.258, 0.9167], ["O", 0.0232, 0.7374, 0.8049], ["Ta", 0.1837, 0.3072, 0.8154], ["O", 0.6329, 0.6285, 0.4681], ["Hf", 0.887, 0.8716, 0.5455], ["O", 0.2168, 0.9999, 0.857], ["O", 0.5443, 0.5799, 0.744], ["O", 0.8661, 0.0041, 0.7425], ["O", 0.6994, 0.7682, 0.8974], ["O", 0.7443, 0.9855, 0.5568], ["Hf", 0.1375, 0.6492, 0.5418], ["O", 0.7402, 0.2315, 0.5837], ["O", 0.1709, 0.243, 0.8716], ["O", 0.3001, 0.6022, 0.6959], ["O", 0.1334, 0.123, 0.4685], ["O", 0.2322, 0.4768, 0.9398], ["Hf", 0.7974, 0.4398, 0.7253], ["O", 0.2746, 0.3588, 0.6023], ["Hf", 0.8623, 0.8481, 0.9115], ["O", 0.0071, 0.1977, 0.9489], ["O", 0.4537, 0.4823, 0.4925], ["O", 0.9208, 0.7788, 0.9658], ["O", 0.4154, 0.4179, 0.6678], ["O", 0.2289, 0.0953, 0.6014], ["Ta", 0.8351, 0.6087, 0.6249], ["O", 0.5013, 0.7045, 0.9576], ["O", 0.7723, 0.5836, 0.7835], ["O", 0.1468, 0.4259, 0.6665], ["Hf", 0.1183, 0.5723, 0.9008], ["O", 0.3149, 0.9581, 0.7424], ["O", 0.0492, 0.2619, 0.7845], ["Ta", 0.2719, 0.5233, 0.6345], ["O", 0.786, 0.9141, 0.8409], ["O", 0.2352, 0.8551, 0.6525], ["Hf", 0.542, 0.7523, 0.6307], ["O", 0.7987, 0.788, 0.497], ["O", 0.721, 0.542, 0.9522], ["Hf", 0.868, 0.048, 0.8071], ["O", 0.8775, 0.419, 0.848], ["O", 0.2777, 0.827, 0.8083], ["O", 0.6585, 0.6098, 0.6128], ["O", 0.6958, 0.365, 0.6644], ["O", 0.2293, 0.7274, 0.4967], ["O", 0.4531, 0.2834, 0.7343], ["O", 0.4905, 0.0824, 0.7739], ["Hf", 0.3013, 0.7959, 0.7087], ["O", 0.8811, 0.375, 0.9804], ["O", 0.2026, 0.0414, 0.9504], ["O", 0.7223, 0.2199, 0.4965]]}, "definitions": "The barrier for holes is the channel's valence edge less the insulator's, and that for electrons is the insulator's conduction edge less the channel's. By our own rule, the glass's valence edge passes over one filled level for every 20 anions, which in oxides usually puts it 0.2 to 0.7 eV under the highest, and with nitrogen can put it further. Its conduction edge passes over up to as many empty levels that are spread over fewer than ten atoms.", "run_times": ["r²SCAN and HSE06 on the channel's crystal in our DFT code (8 atoms): 120 s on 16 vCPUs (Intel Xeon).", "melt, quench and vibrations of the glass with PET-MAD, 6 runs (104 atoms): 1,465 to 3,469 s each on 4 vCPUs (AMD EPYC, Intel Xeon).", "r²SCAN relaxation of the glass in our DFT code, 6 runs (104 atoms): 164 to 480 s each on 16 vCPUs (AMD EPYC).", "levels of the glass in our DFT code, once with HSE06 and twice with dielectric-dependent PBE0, 6 runs (104 atoms): 425 to 805 s each on 16 vCPUs (AMD EPYC, Intel Xeon).", "melt and quench of the insulator on the channel with PET-MAD, 10 runs (211 atoms): 519 to 1,513 s each on 16 vCPUs (AMD EPYC, Intel Xeon).", "r²SCAN relaxation of the stack in our DFT code, 10 runs (211 atoms): 161 to 414 s each on 16 vCPUs (AMD EPYC, Intel Xeon)."]}